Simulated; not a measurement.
{"formula": "NbAs2", "space_group": "C2/m", "property": "Seebeck coefficient against doping and temperature", "of": {"carriers": "holes"}, "method": {"name": "Boltzmann equation at a constant relaxation time, on HSE06's bands with spin–orbit coupling, as our own script fitted them to its levels and r²SCAN's", "program": "The DFT code and BoltzTraP2 26.3.1", "known_error": "In our tests on five undoped semimetals at 300 K, it had the wrong sign in two, and missed the measured coefficients by 8 to 79 μV/K, while it gave another, Fe₂VAl, a false gap of about 1 eV. In later tests with the DFT code on ScAs and WSi₂, whose bands overlap by over 1 eV, it had the right signs, and missed their small coefficients by up to 7 μV/K. Our only test on a doped crystal whose bands overlap by over 0.1 eV in r²SCAN was Cu₃SbSe₄, which is really a semiconductor, and there it missed measured coefficients by up to 370 μV/K."}, "notes": ["BoltzTraP2 interpolated the bands from 541 k-points that symmetry leaves distinct, and misses further points near the edges by about 3 meV.", "Each mass is that of one parabolic band with as many holes and the same conductivity or Seebeck coefficient. Those are of the holes alone, and count the undoped crystal's own among them.", "The values without an axis are for grains of all orientations side by side. In so low a symmetry the axes are the conductivity's principal ones, which are found anew at each doping and temperature.", "While one sign of carrier conducts, the coefficient depends on how the relaxation time changes with energy, and not on its length. The second set of values has scattering in proportion to the density of states, which in doped crystals missed measurements by more, nearly always falling short, and sometimes had the wrong sign. Among undoped semimetals it had the measured sign in CoSi, NbP, NbAs, TaAs and ScAs, but on r²SCAN's bands not in Fe₂VAl.", "Doping only moves the Fermi level in the static crystal's bands, which is crude at 10²¹ per cm³. Phonon drag and polarons are left out, and whether the crystal can be so doped or so heated isn't calculated."], "caution": "Some of these results are doubtful; see the notes after them.", "values": {"net_doping_per_cm3": [1e+18, 1e+19, 1e+20, 1e+21], "seebeck_coefficient_microvolt_per_K": {"300 K": [-3, 8, 70, 34], "600 K": [-18, -11, 48, 63], "900 K": [-26, -22, 15, 83]}, "seebeck_coefficient_with_scattering_by_density_of_states_microvolt_per_K": {"300 K": [-22, -21, -19, 26], "600 K": [-39, -38, -27, 37], "900 K": [-40, -40, -32, 32]}, "seebeck_coefficient_by_axis_microvolt_per_K": {"best conducting": {"300 K": [-24, -15, 40, 38], "600 K": [-46, -42, 8, 62], "900 K": [-58, -55, -24, 74]}, "second": {"300 K": [16, 28, 83, 32], "600 K": [2, 9, 69, 65], "900 K": [-8, -4, 36, 89]}, "third": {"300 K": [55, 72, 124, 30], "600 K": [49, 58, 118, 62], "900 K": [40, 45, 84, 88]}}, "conductivity_over_relaxation_time_1e18_per_ohm_m_s": {"300 K": [10, 10, 14, 61], "600 K": [17, 17, 18, 60], "900 K": [26, 26, 26, 58]}, "conductivity_over_relaxation_time_by_axis_1e18_per_ohm_m_s": {"best conducting": {"300 K": [18, 18, 20, 74], "600 K": [28, 28, 27, 72], "900 K": [41, 41, 38, 69]}, "second": {"300 K": [8.2, 8.4, 13, 60], "600 K": [14, 14, 16, 59], "900 K": [23, 23, 23, 58]}, "third": {"300 K": [3.6, 3.8, 7.7, 50], "600 K": [8.1, 8.2, 10, 48], "900 K": [14, 14, 15, 46]}}, "undoped_seebeck_coefficient_microvolt_per_K": {"300 K": -5, "600 K": -18, "900 K": -26}, "undoped_seebeck_coefficient_with_scattering_by_density_of_states_microvolt_per_K": {"300 K": -22, "600 K": -39, "900 K": -40}, "undoped_seebeck_coefficient_by_axis_microvolt_per_K": {"best conducting": {"300 K": -24, "600 K": -47, "900 K": -58}, "second": {"300 K": 15, "600 K": 1, "900 K": -8}, "third": {"300 K": 53, "600 K": 47, "900 K": 40}}, "undoped_conductivity_over_relaxation_time_1e18_per_ohm_m_s": {"300 K": 10, "600 K": 17, "900 K": 26}, "undoped_conductivity_over_relaxation_time_by_axis_1e18_per_ohm_m_s": {"best conducting": {"300 K": 18, "600 K": 28, "900 K": 41}, "second": {"300 K": 8.2, "600 K": 14, "900 K": 23}, "third": {"300 K": 3.6, "600 K": 8.1, "900 K": 14}}, "undoped_carriers_of_each_sign_per_cm3": {"300 K": 2.9e+19, "600 K": 7e+19, "900 K": 1.3e+20}, "fermi_level_below_the_valence_band_top_eV": {"300 K": [0.05, 0.06, 0.11, 0.29], "600 K": [0.04, 0.04, 0.08, 0.29], "900 K": [0.03, 0.03, 0.06, 0.27]}, "conductivity_mass_in_electron_masses": {"300 K": [0.18, 0.19, 0.25, 0.46], "600 K": [0.29, 0.29, 0.32, 0.47], "900 K": [0.37, 0.37, 0.38, 0.5]}, "seebeck_mass_in_electron_masses": {"300 K": [0.63, 0.65, 0.87, 1.1], "600 K": [0.94, 0.95, 1.0, 1.1], "900 K": [1.1, 1.1, 1.1, 1.1]}, "highest_power_factor_over_relaxation_time_1e10_W_per_m_K2_s": {"300 K": 13, "600 K": 29, "900 K": 40}, "doping_at_that_power_factor_per_cm3": {"300 K": 3e+20, "600 K": 6e+20, "900 K": 9e+20}, "seebeck_coefficient_at_that_power_factor_microvolt_per_K": {"300 K": 70, "600 K": 85, "900 K": 85}, "overlap_of_these_bands_eV": 0.13}, "structure": {"cell": {"a": 9.375, "b": 3.416, "c": 7.841, "beta": 119.47}, "sites": [["Nb", "4i", 0.1573, 0, 0.1966], ["As", "4i", 0.1406, 0, 0.5286], ["As", "4i", 0.4052, 0, 0.1051]], "relaxed_in": "r²SCAN", "starting_structure": "a measured one from the Crystallography Open Database"}, "ground_state": {"method": "r²SCAN", "program": "dft", "energy_above_hull_meV_per_atom": 0, "magnetic_order": "none"}, "notes_on_the_results": {"notes": ["The bands are r²SCAN's, corrected by a fit to HSE06's own levels at 80 k-points. Near the edges the fit misses a point that is left out of it by about 9 meV, on average.", "The bands have an overlap of 0.13 eV, against an overlap of 0.17 eV in r²SCAN with spin–orbit coupling. A narrow gap or an overlap can change much with the method, and these results with it. HSE06 was made self-consistent on a thin k-mesh, which can widen a narrow gap by about 0.05 eV.", "Within 0.3 eV of their top, the valence bands have maxima at a point near k = (0.63, 0.08, −0.76) (4 valleys) and at the zone-boundary point k = (1, 0, −0.5) (one valley, 0.06 eV lower). Here k is in the reciprocal axes of the conventional cell. Near the valence band's top the fit misses one of HSE06's own levels by 25 meV, so a valley there may be only the fit's, and the holes' masses and coefficients may be well off. Valleys with a barrier of under 15 meV between them count as one.", "If the real crystal has a gap, even HSE06 may leave it too narrow or closed, since the structure was relaxed without one, which can move the bonds that set it.", "The undoped crystal's own electrons and holes change the coefficient by 10 μV/K or more up to 10²⁰ per cm³ at 300 K, up to 10²⁰ at 600 K and up to 10²⁰ at 900 K, and the second set's often at heavier doping and lower temperature too. Those values, of which some even have their sign reversed, hang on the overlap, and on giving electrons and holes the same relaxation time.", "The undoped values hang on the overlap, and the coefficient above all on the assumption that electrons and holes have the same relaxation time.", "The highest power factor is sought among the dopings of 10¹⁷ to 10²¹ per cm³ that give the coefficient the carriers' own sign, and leave the Fermi level within 0.5 eV of the overlap. At 300, 600 and 900 K its coefficient is under 100 μV/K in size, so the carriers' own conduction of heat would leave a poor thermoelectric."]}, "run_times": {"this_property": ["r²SCAN+SOC single point with band energies, 8 runs (6 atoms, 480 k-points): from 12 s (bands at 12 k-points) to 28 s (bands at 134 k-points) on 16 vCPUs (AMD EPYC), summing to 2.7 min.", "Gaussian-process model of a hybrid's correction to the bands, 4 runs: 1 to 2 s each on 4 vCPUs, summing to 5 s.", "HSE06+SOC single point with band energies, 3 runs (6 atoms, 30 k-points, light settings): from 62 s (bands at 20 k-points) to 74 s (bands at 28 k-points) on 16 vCPUs (AMD EPYC), summing to 3.4 min.", "BoltzTraP2, band interpolation and Boltzmann transport (6 atoms, 6 bands, 541 irreducible k-points): 10 s on 4 vCPUs (Intel Xeon).", "BoltzTraP2, band interpolation and search for valleys (6 atoms, 6 bands, 541 irreducible k-points): 5 s on 4 vCPUs (AMD EPYC).", "Together these used 99 vCPU-minutes."]}}